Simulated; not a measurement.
{"formula": "Hf4NiIr", "space_group": "I422", "property": "relaxed structure and formation energy", "method": {"name": "r²SCAN", "program": "our DFT code", "known_error": "On alloys and other crystals with few anions or none in our tests, it missed measured formation enthalpies by 0.05 eV per atom and volumes by 1.5% on average. Its competing phases and elements may have used any of our builds. Put on one zero, their energies agreed within 0.13 meV per atom in nine of ten, but about one magnetic run in fifty ended in another state."}, "notes": ["A learned potential took the relaxation's first steps, and DFT finished it. No distortion of lower symmetry was looked for, except any that an order of spins or orbitals brings, so the crystal may be unstable against one.", "The values with spin–orbit coupling rest on a further run, with no atom moved and the spins started along c. All the others leave it out. In our tests on six compounds, our DFT code and VASP differed by 0.01 eV per atom on average in the coupling's effect on the formation energy.", "The hull is built from a list of measured and predicted phases of these elements, in the same method. Most of those were relaxed by a learned potential and then loosely by DFT, which in a few left the potential's cell as it was.", "In our tests the cohesive energies of 22 transition metals missed by 0.4 eV per atom on average, and a compound carries its elements' errors in proportion.", "The states at the Fermi level are averaged over about 0.1 eV.", "The formation energy is relative to hcp Hf, ferromagnetic fcc Ni and fcc Ir.", "Our list of phases has no other structure of this formula, so none was compared."], "caution": "Some of these results are doubtful; see the notes after them.", "structure": {"cell": {"a": 6.424, "c": 5.456}, "sites": [["Hf", "8j", 0.3313, 0.8313, 0.25], ["Ni", "2a", 0, 0, 0], ["Ir", "2b", 0, 0, 0.5]], "relaxed_in": "r²SCAN", "before_relaxation": {"source": "a calculated one, made by putting other elements into a structure from the Materials Project or the Crystallography Open Database and relaxing it with the learned potential PET-OMat", "space_group": "I422", "cell": {"a": 6.482, "c": 5.391}, "sites": [["Hf", "8j", 0.3338, 0.8338, 0.25], ["Ni", "2a", 0, 0, 0], ["Ir", "2b", 0, 0, 0.5]]}}, "values": {"formation_energy_eV_per_atom": -0.529, "energy_above_hull_meV_per_atom": 44, "cohesive_energy_eV_per_atom": 6.73, "band_gap_eV": 0.0, "states_at_fermi_level_per_eV_per_atom": 1.24, "unenhanced_sommerfeld_coefficient_mJ_per_K2_per_mol_of_atoms": 2.92, "density_g_per_cm3": 14.23, "volume_Å3_per_atom": 18.77, "magnetic_order": "ferromagnetic", "kind_of_order_is_decided_in_this_method": false, "net_moment_μB_per_formula_unit": 0.46, "formation_energy_with_spin_orbit_eV_per_atom": -0.539, "band_gap_with_spin_orbit_eV": 0.0, "dimensions_of_bonding": 3, "is_polar": false, "nearest_neighbours_Å": {"Ni–Ir": 2.73, "Hf–Ni": 2.75}, "neighbours": {"Hf": "2 Ni at 2.75 Å, 2 Ir at 2.75 Å and 11 Hf at 3.06 to 3.48 Å", "Ni": "2 Ir at 2.73 Å and 8 Hf at 2.75 Å", "Ir": "2 Ni at 2.73 Å and 8 Hf at 2.75 Å"}, "lowest_mixture_of_other_formulas": [{"formula": "Hf2Ir", "space_group": "Pnma", "share_of_atoms": 0.5, "formation_energy_eV_per_atom": -0.812, "structure_is_from": "OQMD"}, {"formula": "HfNi", "space_group": "Cmcm", "share_of_atoms": 0.333, "formation_energy_eV_per_atom": -0.5, "structure_is_from": "the Materials Project"}, {"formula": "Hf", "share_of_atoms": 0.167}], "energy_above_that_mixture_meV_per_atom": 44}, "notes_on_the_results": {"notes": ["The magnetic order is undecided, since the lowest states are too close to rank with confidence. DFT often gives a metal weak moments that the real one lacks, so this one's may not be real.", "Its states at the Fermi level have no value with spin–orbit coupling, since the ground state and the further runs with it and without it don't all have the same net moment, which may or may not be the coupling's doing.", "The moments vanish in a run with spin–orbit coupling, so the magnetic order that is given may exist only without it."]}, "run_times": {"relaxation_and_ground_state": ["The learned potential PET-OMat, first guess at the structure, which DFT may not use (6 atoms): 12 s on 4 vCPUs (AMD EPYC).", "Our DFT code, r²SCAN single point, 11 runs (6 atoms): from 7 s (7×7×7 k-mesh, light settings) to 34 s (768 k-points, spin-polarised) on 4 vCPUs (AMD EPYC), summing to 3.6 min.", "Our DFT code, r²SCAN relaxation (6 atoms, 7×7×7 k-mesh, 5 steps): 14 s on 4 vCPUs (AMD EPYC).", "Our DFT code, r²SCAN single point with band energies (6 atoms, 768 k-points, bands at 197 k-points, spin-polarised): 83 s on 4 vCPUs (Intel Xeon Platinum 8488C).", "Our DFT code, r²SCAN single point with density of states (6 atoms, 192 k-points, 1,536-point k-mesh for the density of states, spin-polarised): 27 s on 4 vCPUs (AMD EPYC).", "Our DFT code, r²SCAN+SOC single point with density of states (6 atoms, 192 k-points, 1,536-point k-mesh for the density of states): 2.8 min on 16 vCPUs (Intel Xeon).", "Together these used 67 vCPU-minutes."]}}